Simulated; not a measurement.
{"material": "Pm-3m NdB₆(111) on Pm-3m BaNbO₃(111)", "family": "joints between two conductors", "design": {"substrate": "BaNbO3", "film": "NdB6", "fit": 1}, "method": "One abrupt interface between two stoichiometric slabs in vacuum, at 0 K, with the film strained to the substrate. Indices are on the axes of each space group's standard setting. Each crystal was relaxed beforehand in r²SCAN+rVV10 in VASP. The learned potential PET-MAD ranked its faces and endings, and with D3 chose the arrangement, and but for magnetic metals and some other magnets set the film's thinning and inner displacements and each slab's far face, which DFT holds as they are. r²SCAN+rVV10 in our DFT code (PAW, 480 eV, dipole correction) relaxed up to 6 Å on each side of the interface, and the same atoms of each slab alone, for up to three pairs of endings. The values are those of the pair with the highest work of separation less the cost of its two cuts, which is the potential's less what the bare slabs gain in DFT.", "check_against_measurements": {"summary": "The works were compared with published values for 30 pairs. The 6 pairs of solid elements, whose values rest on estimated surface energies, were 0.27 J/m² off (root mean square), but the 24 of a metal on a carbide, nitride or boride, mostly measured as liquid drops and then raised by 28% (the median by which the solid metals' calculated surface energies exceed their liquids' measured surface tensions), were 1.3 J/m² too high on average, and their differences hardly beat predicting none (1.15 against 1.26 J/m²). The work functions of 41 faces, nearly all of elements, were 0.31 eV off, and 0.11 eV too low on average. Works between other compounds, and the distance, are unchecked. About a fifth of the library was added after this comparison: most of its magnets, ordered alloys and semimetals, every crystal of over 24 atoms, and those with Pr, Nd or a noble gas.", "properties": {"work of separation": {"bar": "missed, with an error in a change of 1.18 J/m², against a bar of 0.45 and 1.44 for predicting no change", "least_change_taken_as_resolved": "1.45 J/m²"}, "contact potential": {"bar": "missed, with an error in a change of 0.41 eV, against a bar of 0.30 and 0.82 for predicting no change", "least_change_taken_as_resolved": "0.45 eV"}}}, "warnings": ["The 4f electrons of Nd are held in the core, as for a trivalent atom, by pslibrary's PAW files with an added f projector that was set by agreement with VASP.", "Nothing tests whether the two crystals would react, or whether this interface could be grown. Other faces, endings or oxygen contents can give very different values."], "substrate": {"formula": "BaNbO3", "space_group": "Pm-3m", "lattice_lengths_A": [4.087, 4.087, 4.087], "face": "(111)", "cells_in_the_ending": 1, "outer_planes_before_relaxing": "Nb, BaO₃ at 1.2 Å, Nb at 2.4 Å", "bare_work_function_eV": 4.1}, "film": {"formula": "NdB6", "space_group": "Pm-3m", "lattice_lengths_A": [4.124, 4.124, 4.124], "face": "(111)", "cells_in_the_ending": 1, "outer_planes_before_relaxing": "B₃, Nd at 0.5 Å, B₃ at 1.0 Å, B₃ at 2.4 Å", "note": "The lattice lengths are the unstrained crystal's, and the bare levels the strained film's.", "bare_work_function_eV": 4.15}, "fit": "1 cell of NdB₆(111) on 1 of BaNbO₃(111), with [1-10] along [10-1], in 28.9 Å² and 60 atoms; the film is strained by −0.9% and −0.9% in the plane and +0.5% along its normal", "values": {"work_of_separation_J_per_m2": 2.98, "shortest_distance_across_A": 2.42, "contact_potential_eV": 0.04}, "standard_errors": {}, "definitions": {"work_of_separation_J_per_m2": "The energy to part the interface into two relaxed slabs, with the film still strained.", "shortest_distance_across_A": "The shortest distance between an atom of the substrate and one of the film.", "contact_potential_eV": "The film's work function less the substrate's, on the bare faces that join."}, "search": ["the learned potential PET-MAD, with D3's dispersion, relaxed 32 placings of 2 pairs of endings, and has a work of separation of 3.02 J/m² for this one", "BaNbO₃ ends, before relaxing and in one cell of its face, in Nb, BaO₃ at 1.2 Å, Nb at 2.4 Å", "NdB₆ ends, before relaxing and in one cell of its face, in B₃, Nd at 0.5 Å, B₃ at 1.0 Å, B₃ at 2.4 Å", "the potential has no spin, and was given La in place of Nd"], "other_endings": [], "bonding": "shortest distance across 2.42 Å (B–Nb, the film's atom first); contacts within 1.17 times their covalent radii and 0.7 Å of both atoms' shortest: B–Nb 20.7 per nm² at 2.42–2.58 Å, B–Ba 10.4 per nm² at 2.87 Å, Nd–Nb 3.5 per nm² at 4.14 Å", "structure": {"cell_A": [[5.78, 0.0, 0.0], [-2.89, 5.006, 0.0], [0.0, 0.0, 35.84]], "symbols": "Ba O O O Nb Ba O O O Nb Ba O O O Nb Ba O O O Nb Ba O O O Nb B B B Nd B B B B B B Nd B B B B B B Nd B B B B B B Nd B B B B B B Nd B B B", "substrate_atoms": 25, "positions_from_the_learned_potential_A": [[2.89, 1.68, 6.58], [-1.49, 4.17, 6.9], [0.02, 1.64, 6.89], [1.46, 4.21, 6.89], [5.78, 0.0, 7.72], [-0.0, 3.34, 8.93], [4.31, 0.85, 9.22], [2.88, 3.31, 9.22], [1.47, 0.85, 9.22], [2.89, 1.67, 10.24], [0.0, 0.0, 11.5], [1.44, 2.5, 11.5], [2.89, -0.0, 11.5], [-1.44, 2.5, 11.5], [0.0, 3.34, 12.63], [2.89, 1.67, 13.87], [-1.45, 4.17, 13.82], [0.0, 1.67, 13.81], [1.45, 4.17, 13.82], [-2.89, 5.0, 15.11], [-0.0, 3.33, 16.04], [4.37, 0.81, 16.22], [2.89, 3.37, 16.22], [1.41, 0.82, 16.22], [2.89, 1.66, 17.56], [0.8, 0.46, 29.26], [4.98, 0.46, 29.26], [2.89, 4.08, 29.26], [-0.01, 3.33, 28.84], [2.03, 1.17, 28.49], [3.74, 1.17, 28.49], [2.89, 2.65, 28.5], [3.74, 2.17, 27.01], [2.02, 2.16, 27.02], [2.89, 0.67, 27.01], [2.89, 5.0, 26.48], [-0.88, 2.84, 26.02], [0.86, 2.83, 26.02], [-0.0, 4.34, 26.02], [0.87, 3.83, 24.58], [-0.87, 3.85, 24.58], [-0.01, 2.33, 24.58], [2.89, 1.67, 24.06], [2.02, 4.5, 23.58], [-2.02, 4.51, 23.58], [-0.01, 1.0, 23.59], [0.86, 0.5, 22.15], [4.91, 0.49, 22.15], [2.89, 4.01, 22.15], [0.0, 3.33, 21.48], [2.02, 1.17, 21.18], [3.75, 1.16, 21.18], [2.89, 2.67, 21.18], [3.78, 2.18, 19.73], [1.99, 2.18, 19.73], [2.88, 0.63, 19.73], [2.89, 4.99, 18.6], [-0.85, 2.84, 18.74], [0.85, 2.84, 18.74], [-0.0, 4.32, 18.73]], "relaxed_positions_A": [[2.89, 1.68, 6.58], [-1.49, 4.17, 6.9], [0.02, 1.64, 6.89], [1.46, 4.21, 6.89], [5.78, 0.0, 7.72], [-0.0, 3.34, 8.93], [4.31, 0.85, 9.22], [2.88, 3.31, 9.22], [1.47, 0.85, 9.22], [2.89, 1.67, 10.24], [0.0, 0.0, 11.5], [1.44, 2.5, 11.5], [2.89, 0.0, 11.5], [-1.44, 2.5, 11.5], [-0.0, 3.34, 12.65], [2.89, 1.67, 13.88], [-1.44, 4.17, 13.78], [0.0, 1.67, 13.79], [1.45, 4.17, 13.79], [-2.89, 5.01, 15.17], [-0.0, 3.34, 16.08], [4.33, 0.83, 16.11], [2.89, 3.34, 16.11], [1.44, 0.83, 16.12], [2.89, 1.66, 17.64], [0.81, 0.46, 29.3], [4.98, 0.46, 29.29], [2.9, 4.08, 29.3], [-0.0, 3.33, 28.88], [2.04, 1.17, 28.53], [3.75, 1.17, 28.53], [2.89, 2.65, 28.53], [3.75, 2.16, 27.05], [2.03, 2.16, 27.05], [2.9, 0.67, 27.05], [2.9, 5.0, 26.51], [-0.87, 2.83, 26.06], [0.87, 2.83, 26.06], [0.01, 4.34, 26.06], [0.88, 3.83, 24.62], [-0.86, 3.84, 24.62], [-0.01, 2.33, 24.62], [2.89, 1.66, 24.09], [2.03, 4.5, 23.64], [-2.01, 4.5, 23.64], [-0.0, 1.0, 23.64], [0.87, 0.5, 22.22], [4.91, 0.5, 22.22], [2.9, 4.0, 22.22], [0.01, 3.33, 21.44], [2.02, 1.16, 21.25], [3.76, 1.16, 21.25], [2.89, 2.67, 21.25], [3.8, 2.18, 19.83], [1.98, 2.19, 19.83], [2.9, 0.62, 19.83], [2.89, 5.0, 19.31], [-0.88, 2.82, 18.77], [0.89, 2.82, 18.76], [-0.0, 4.36, 18.76]], "largest_force_eV_per_A": 0.076}, "run_times": ["structure search with the learned potential PET-MAD and D3 (60 atoms): 213 s on 16 vCPUs (AMD EPYC).", "r²SCAN+rVV10 relaxation of a slab in our DFT code, 3 runs (25 to 60 atoms): 40 to 81 s each on 16 vCPUs (AMD EPYC).", "r²SCAN+rVV10 single point of a slab in our DFT code, 3 runs (25 to 60 atoms): 16 to 59 s each on 16 vCPUs (AMD EPYC, Intel Xeon)."]}